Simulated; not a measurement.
{"formula": "AgAlTeSe", "space_group": "I2_12_12_1", "property": "point defect", "of": {"defect": "Se on Te's site"}, "method": {"name": "HSE06 supercell at one k-point, with the atoms held where r²SCAN+rVV10 left them after a search in PBEsol, and corrected for its size", "program": "VASP 6.6.1, with our DFT code for the band gap and the permittivities, and pydefect 0.10.1 for the correction"}, "notes": ["Charges from +2 to −2 were calculated, in a supercell of 48 atoms whose images lie 11.4 Å apart. There, at one mean-value k-point, away from Γ, VASP relaxed 15 defect structures with PBEsol, and then, with r²SCAN+rVV10, the best at each charge that the defect held. A relaxation stops, often at its first step in the second functional, once it is predicted to gain under 4 meV more in the first or 8 meV in the second, and that gain is counted. One that runs out of steps may have up to 50 meV left. The size correction (after Kumagai and Oba) uses a static permittivity of 8.8 to 9.2 by axis.", "An electron that might trap itself beside it wasn't sought. Only the nearest neighbours are listed, so longer bonds may be left out.", "The remaining notes are on the crystal's structure and ground state.", "r²SCAN+rVV10 puts Cu's and Ag's filled d levels too high, so such a compound's gap is typically 0.6 to 1.1 eV too narrow, and can close.", "With spin–orbit coupling a gap in r²SCAN+rVV10 is usually too narrow, so it needn't be nearer the real one than the gap without."], "values": {"host_band_gap_eV": 2.07, "stable_charges": [0], "transition_levels": []}, "structure": {"cell": {"a": 6.078, "b": 6.281, "c": 11.382}, "sites": [["Ag", "4c", 0, 0.25, 0.1107], ["Al", "4c", 0, 0.25, 0.6164], ["Te", "4a", 0.7328, 0, 0.25], ["Se", "4b", 0.25, 0.9593, 0]], "relaxed_in": "r²SCAN+rVV10", "starting_structure": "a calculated one, made by putting other elements into a structure from the Materials Project or the Crystallography Open Database and relaxing it with the learned potential PET-OMat"}, "ground_state": {"method": "r²SCAN+rVV10", "program": "our DFT code", "energy_above_hull_meV_per_atom": 27, "magnetic_order": "none"}, "notes_on_the_results": {"notes": ["VASP then ran HSE06 on one of the defect's structures and on the perfect cell, with the atoms held. Those are the states that were stable in r²SCAN or might become so, and the hybrid hasn't tested any other charge. The valence-band top is the perfect cell's highest level, moved by r²SCAN's step from its k-point to the true top, and the gap of 2.1 eV is HSE06's by our DFT code. These values leave out spin–orbit coupling, which narrows the ground state's gap by 0.14 eV.", "The defect is neutral at every Fermi level, with no level found in the gap. No positive state was found to be stable in the gap. No negative state was found to be stable in the gap.", "Counting from the valence-band top, the study from r²SCAN+rVV10's energies, in the same gap, has no level in the gap.", "At a charge of 0, it has 2 Al at 2.42 Å and 2 Ag at 2.66 Å, where Te had 2 Al at 2.60 Å and 2 Ag at 2.76 Å."], "on_the_method": {"known_error": "This sort of defect wasn't checked systematically, but donors' levels deeper than 0.1 eV were 0.3 eV from measured ones on average, and anion vacancies' 0.5 eV."}}, "run_times": {"this_property": ["Our DFT code, r²SCAN single point, 2 runs (8 atoms): 12 s (48 k-points) and 19 s (180 k-points) on 4 vCPUs (AMD EPYC).", "Our DFT code, r²SCAN single point with band energies, 2 runs (8 atoms, 48 k-points): 9 s (bands at 4 k-points) and 21 s (bands at 76 k-points) on 4 vCPUs (AMD EPYC).", "Our DFT code, HSE06 single point with band energies (8 atoms, 48 k-points, bands at 2 k-points): 57 s on 16 vCPUs (AMD EPYC).", "Our DFT code, r²SCAN single point with band energies (8 atoms, 5×5×5 k-mesh, bands at 4 k-points): 12 s on 4 vCPUs (AMD EPYC).", "Our DFT code, r²SCAN DFPT Γ-point phonons, permittivity and Born charges with their ground state (8 atoms, 72 k-points, 6×6×6 k-mesh for the density and further k-points of its own for the field's response): 56 s on 16 vCPUs (AMD EPYC).", "pydefect, finite-size charge corrections, 12 runs: 2 to 3 s each on 4 vCPUs (Intel Xeon), summing to 26 s.", "Its runs, timed or not, include those on the perfect crystal, and the semilocal search for the defect's structures."]}}